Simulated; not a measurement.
{"formula": "Sr2FeMoO6", "space_group": "Fm-3m", "property": "magnetic ground state among collinear orders", "method": {"name": "r²SCAN", "program": "dft", "known_error": "On oxides and halides that come out as metals without a U in our tests, it told rightly whether a magnet has a net moment or is an antiferromagnet in 25 of 44, and gave moments to 32 of 38 that have no magnetic order. Its competing phases and elements may have used any of our builds. Put on one zero, their energies agreed within 0.13 meV per atom in nine of ten, but about one magnetic run in fifty ended in another state."}, "notes": ["The moments are spins alone, and a site's is that within a sphere whose radius is about 0.4 of its atom's shortest bond.", "A measured crystal that otherwise matches it is reported with a distortion to a lower symmetry, which the calculated one lacks.", "Without a U, r²SCAN can turn an insulating oxide or halide with moments into a metal.", "r²SCAN can give a metal moments that are too large, or that the real one lacks, and can choose the wrong order."], "caution": "Some of these results are doubtful; see the notes after them.", "values": {"magnetic_order": "ferrimagnetic", "kind_of_order_is_decided_in_this_method": true, "net_moment_μB_per_formula_unit": 4.0, "magnetisation_T": 0.38, "site_moments_μB": {"Fe": 3.74, "Mo": -0.29, "O": 0.09}, "spin_polarisation_at_fermi_level_percent": -100, "whole_band_gap_of_the_insulating_spin_eV": 1.94, "list_of_orders": [{"order": "parallel spins on Fe with Mo opposed", "energy_meV_per_magnetic_atom": 0}, {"order": "spins opposed in 1/4 of the Fe–Fe pairs at 5.58 Å", "energy_meV_per_magnetic_atom": 66}, {"order": "spins opposed in half of the Fe–Fe pairs at 5.58 Å", "energy_meV_per_magnetic_atom": 135}, {"order": "spins opposed in 2/3 of the Fe–Fe pairs at 5.58 Å", "energy_meV_per_magnetic_atom": 170}]}, "measured": ["The measured magnetic order is ferrimagnetic, with small Mo moments opposite to those of Fe, by neutron diffraction, on a powder, for the crystal whose published structure has space group I4/mmm (quoted by Ziese, arXiv:cond-mat/0111263, 2001).", "The measured net moment is 3.8 ± 0.1 μB per formula unit, with Fe on 4.7% of the Mo sites, at 5 K, by SQUID magnetometry, on a polycrystal, for the crystal whose published structure has space group I4/mmm (Yasukawa et al., arXiv:cond-mat/0305679, 2003).", "Another published value of the net moment is about 4 μB per formula unit, at 10 K, by SQUID magnetometry, on a film, for the crystal whose published structure has space group I4/mmm (Westerburg et al., arXiv:cond-mat/0001398, 2000).", "A real order can be non-collinear, or repeat over a longer distance than any of the few arrangements that are calculated.", "A measured moment includes the orbital part, which a calculation without spin–orbit coupling leaves out.", "Measured on Sr2FeMoO6 (tetragonal double perovskite, I4/m): saturation magnetisation 0.251 T (298 K).", "Measured on Sr2FeMoO6 (tetragonal double perovskite, I4/m): saturation magnetisation 0.251 T (room-temperature value implied).", "Measured on Sr2FeMoO6 (orthorhombic): saturation magnetisation 0.25 T.", "Measured on Sr2FeMoO6 (I4/m): saturation moment per atom 0.36 μB (low temperature).", "Measured on Sr2FeMoO6 (phase not stated): saturation moment per atom 0.347 μB (polycrystal, 5 K, extrapolated to 1/H = 0; partial B-site antisite disorder, SQUID magnetometry).", "Measured on Sr2FeMoO6 (perovskite, Fe/Mo ordered): saturation moment per atom 0.4 μB (approximate, low temperature, extrapolated to full Fe/Mo order, neutron powder diffraction)."], "structure": {"cell": {"a": 7.892}, "sites": [["Sr", "8c", 0.25, 0.25, 0.25], ["Fe", "4a", 0, 0, 0], ["Mo", "4b", 0.5, 0.5, 0.5], ["O", "24e", 0.2549, 0, 0]], "relaxed_in": "r²SCAN", "starting_structure": "a measured one from the Crystallography Open Database"}, "ground_state": {"method": "r²SCAN", "program": "dft", "energy_above_hull_meV_per_atom": 0}, "notes_on_the_results": {"notes": ["By their coarse meshes of k-points, the list's energies can be several meV off.", "The polarisation is averaged over about 0.1 eV, and is negative since it favours the minority spin.", "An atom of Fe has a shortest bond of 2.01 Å, against 1.86 in the starting structure. So it may have ended in a higher spin state than the real crystal's, and then the structure, moments and gap aren't the real one's.", "The crystal's relaxation began in space group I4/mmm with 10 atoms in the primitive cell, and ended within 0.03 Å of the higher symmetry of space group Fm-3m.", "The pairs that O bridges at over 140° are Fe–O–Mo at 3.95 Å (180°), all opposed.", "This is the lowest state found from nine collinear starts. The list's distances and energies, per Fe, are from rougher runs with fewer k-points, on the structure relaxed from parallel spins. With the two compared states relaxed and with the full k-points, the best other state whose large spins aren't parallel lies 17.2 meV per Fe higher. The best other state turns over less often than the simplest orders do, as with two layers up and two down, or unevenly, as with one spin in four. Against parallel spins, the lowest of the simplest lies at +97 meV per Fe with the full k-points. The list leaves out the state without moments, which lies at +1055.", "The best other state, which lay at +66 meV per Fe in the rougher runs, has relaxed into a structure that differs from the ground state's by shifts of up to 0.24 Å. A start with parallel spins that is relaxed from there reaches no clearly lower form.", "The Fe ions lie on a symmetry axis and, by a rough count from the net moment, may have their d level partly filled. Uniform strains that split it led to no clearly lower state, but no run started from a Jahn–Teller distortion that alternates from ion to ion. So r²SCAN could have missed a gap that needs such a distortion, or an order of the orbitals or charges.", "It is a half-metal, with its gap in the majority spin."]}}